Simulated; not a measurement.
{"formula": "C32H34N4O10", "space_group": "P-1", "property": "Bader charges", "method": {"name": "r²SCAN+rVV10, with Bader's analysis of the density", "program": "our DFT code", "known_error": "In our tests on over 100 crystals, our DFT code's and VASP's mean charges of an element differed by 0.01 e in the median, and by about 0.3 e at most, in perchlorates, where our DFT code's match a calculation with all the electrons."}, "notes": ["Sites are numbered by element in the order of the structure's list, and are given only where an element's atoms differ by 0.05 e or more.", "A Bader charge is not an oxidation state: in a salt it's usually smaller, and in an alloy it also counts how the atoms share the space.", "Our own script averages the atoms' charges, and gives any maximum of the density on a bond between two like atoms of a non-metal or metalloid to those atoms."], "caution": "The crystal's structure or ground state is in some doubt; see the notes after the results.", "values": {"mean_charges_e": {"C": 0.41, "H": 0.13, "O": -1.22, "N": -1.3}, "charges_of_unlike_sites_e": {"C1": 1.52, "C2": 0.33, "C3": -0.04, "C4": -0.03, "C5": 0.06, "C6": 1.49, "C7": 1.49, "C8": 0.52, "C9": -0.04, "C10": -0.02, "C11": 0.33, "C12": -0.02, "C13": 0.02, "C14": -0.01, "C15": 0.55, "C16": 0.36, "H1": 0.08, "H2": 0.08, "H3": 0.65, "H4": 0.07, "H5": 0.05, "H6": 0.12, "H7": 0.05, "H8": 0.04, "H9": 0.06, "H10": 0.06, "H11": 0.06, "H12": 0.07, "H13": 0.07, "H14": 0.65, "H15": 0.06, "H16": 0.0, "H17": 0.03, "O1": -1.23, "O2": -1.19, "O3": -1.22, "O4": -1.25, "O5": -1.22}, "mean_basin_volumes_Å3": {"C": 8.7, "H": 6.1, "O": 17.4, "N": 10.9}}, "structure": {"cell": {"a": 6.19, "b": 8.468, "c": 14.82, "alpha": 81.41, "beta": 89.58, "gamma": 69.43}, "sites": [["C", "2i", 0.0177, 0.0457, 0.1023], ["C", "2i", 0.0877, 0.6816, 0.9981], ["C", "2i", 0.2131, 0.708, 0.7292], ["C", "2i", 0.2146, 0.5558, 0.7802], ["C", "2i", 0.2615, 0.5931, 0.5168], ["C", "2i", 0.2903, 0.3068, 0.6155], ["C", "2i", 0.33, 0.8413, 0.4091], ["C", "2i", 0.3828, 0.5772, 0.2469], ["C", "2i", 0.3835, 0.4232, 0.2954], ["C", "2i", 0.3766, 0.4237, 0.5543], ["C", "2i", 0.3878, 0.7932, 0.9371], ["C", "2i", 0.3934, 0.6661, 0.4614], ["C", "2i", 0.4173, 0.8819, 0.6341], ["C", "2i", 0.4145, 0.72, 0.6907], ["C", "2i", 0.415, 0.4113, 0.7926], ["C", "2i", 0.4596, 0.0028, 0.6931], ["H", "2i", 0.0518, 0.0473, 0.8611], ["H", "2i", 0.0992, 0.2834, 0.0034], ["H", "2i", 0.0745, 0.7075, 0.2767], ["H", "2i", 0.0535, 0.8174, 0.7174], ["H", "2i", 0.0576, 0.545, 0.8089], ["H", "2i", 0.084, 0.663, 0.5302], ["H", "2i", 0.1531, 0.6632, 0.0687], ["H", "2i", 0.1671, 0.5625, 0.9706], ["H", "2i", 0.2256, 0.4187, 0.3262], ["H", "2i", 0.2533, 0.9484, 0.595], ["H", "2i", 0.319, 0.0452, 0.7388], ["H", "2i", 0.3795, 0.0585, 0.2652], ["H", "2i", 0.4075, 0.91, 0.9029], ["H", "2i", 0.436, 0.8286, 0.1512], ["H", "2i", 0.4708, 0.7631, 1.0053], ["H", "2i", 0.4442, 0.1484, 0.414], ["H", "2i", 0.4724, 0.6893, 0.8983], ["O", "2i", 0.0936, 0.3355, 0.6402], ["O", "2i", 0.1507, 0.9614, 0.4058], ["O", "2i", 0.1956, 0.7236, 0.2374], ["O", "2i", 0.2274, 0.0197, 0.1044], ["O", "2i", 0.4087, 0.2625, 0.8384], ["N", "2i", 0.1448, 0.8171, 0.9438], ["N", "2i", 0.4731, 0.1547, 0.6371]], "relaxed_in": "r²SCAN+rVV10", "starting_structure": "a measured one from the Crystallography Open Database"}, "ground_state": {"method": "r²SCAN+rVV10", "program": "our DFT code", "energy_above_hull_meV_per_atom": 179, "magnetic_order": "none"}, "notes_on_the_results": {"notes": ["The remaining notes are on the crystal's structure and ground state.", "Its volume ends 8% smaller than in the measured structure from which it began. The calculation leaves out thermal and zero-point expansion.", "In our tests on crystals of molecules, so narrow a gap in r²SCAN+rVV10 was typically 25 to 40% narrower than HSE06's, which may itself be too narrow."]}, "run_times": {"this_property": ["Our DFT code, r²SCAN+rVV10 single point with Bader charges (80 atoms, 72 k-points): 79 s on 16 vCPUs (Intel Xeon)."]}}